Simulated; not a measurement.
{"formula": "K3VBr6", "space_group": "R-3c", "property": "magnetic ground state among collinear orders", "method": {"name": "r²SCAN+U+rVV10 (U = 1 eV on V)", "program": "dft", "known_error": "On oxides and halides with a U in our tests, it told rightly whether a magnet has a net moment or is an antiferromagnet in 158 of 184, missed measured ordered moments by 0.3 μB on average, and gave an order to 10 of 11 that really have none. Its competing phases and elements may have used any of our builds. Put on one zero, their energies agreed within 0.13 meV per atom in nine of ten, but about one magnetic run in fifty ended in another state."}, "notes": ["The moments are spins alone, and a site's is that within a sphere whose radius is about 0.4 of its atom's shortest bond.", "In our tests on five chlorides and bromides, the gap in r²SCAN with a U was up to 1.5 eV too narrow."], "caution": "Some of these results are doubtful; see the notes after them.", "values": {"magnetic_order": "antiferromagnetic", "kind_of_order_is_decided_in_this_method": false, "net_moment_μB_per_formula_unit": 0.0, "site_moments_μB": {"V": [1.85, -1.85]}, "list_of_orders": [{"order": "the ground state's order (spins opposed in all of the V–V pairs at 7.19 Å and all at 7.55 Å)", "energy_meV_per_magnetic_atom": -0.2}, {"order": "parallel spins", "energy_meV_per_magnetic_atom": 0}, {"order": "spins opposed in half of the V–V pairs at 7.19 Å and half at 7.55 Å", "energy_meV_per_magnetic_atom": 0.0}, {"order": "spins opposed in all of the V–V pairs at 7.19 Å and 1/3 at 7.55 Å", "energy_meV_per_magnetic_atom": 0.1}]}, "structure": {"cell": {"a": 12.399, "c": 14.382}, "sites": [["K", "18e", 0.3774, 0, 0.25], ["V", "6b", 0, 0, 0], ["Br", "36f", 0.0291, 0.1806, 0.3957]], "relaxed_in": "r²SCAN+U+rVV10 (U = 1 eV on V)", "starting_structure": "a guess, made by putting other elements into another crystal's structure, and relaxing or resizing it with learned potentials"}, "ground_state": {"method": "r²SCAN+U+rVV10", "program": "dft", "energy_above_hull_meV_per_atom": 0}, "notes_on_the_results": {"notes": ["By their coarse meshes of k-points, the list's energies can be several meV off.", "An estimate puts this formula's other structure higher. It rests on a stored DFT result in the DFT code's r²SCAN+U, shifted by a fit to the scale of the DFT code's r²SCAN+U+rVV10. Only the shift depends on a structure that a learned potential relaxed.", "The magnetic order is undecided, since the lowest states are too close to rank with confidence. One of them has a net moment of 2.0 μB per formula unit, and the values are for another. Spins are opposed in all of the V–V pairs at 7.19 Å and in all at 7.55 Å. The spins form alternating (101) layers, 4.3 Å apart. With its spins parallel, the net moment is 2.00 μB per formula unit, which counts the spin outside the spheres too. The spins lie 7.2 Å or more apart and hardly couple, so they would be paramagnetic at all but the lowest temperatures.", "This is the lowest state found from nine collinear starts. The list's distances and energies, per V, are from rougher runs with fewer k-points, on the structure relaxed from parallel spins. With the full k-points, and relaxed only where that promised a gain, this state lies 0.2 meV per V below parallel spins. Relaxing this order promised next to no gain, so its structure is the one to which the parallel start relaxed. The gap depends on the order: in r²SCAN+U+rVV10 and on the same k-points, another state, with a net moment of 2.0 μB per formula unit, has a gap that is 0.12 eV narrower. The list leaves out further states, from +0.1 up.", "The electrons with a U may settle in several states, and this is the lowest that a search found in this cell."]}}